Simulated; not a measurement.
{"property": "capture of carriers at a defect's level", "host": "4H-SiC", "formula": "SiC", "space_group": "P6_3mc", "defect": "F on a site of C next to an interstitial N", "symbol": "F_C–N_i", "level": "(+2/+1)", "lies_on": "the hexagonal site of C", "method": "Every value is calculated by DFT, and not measured, in our plane-wave PAW DFT code. Each is under its method's name: the screened hybrid HSE06; DD-r²SCAN, which is r²SCAN with a share of 1/ε∞ = 0.151 of unscreened exact exchange; the middle-range hybrid HISS; or plain r²SCAN, whose gap is too narrow. The cell has 160 sites, on r²SCAN's lattice, with a shifted 2×2×2 k-mesh and smooth cutoffs centred on 510 eV (HSE06 and HISS) and 570 eV (DD-r²SCAN and r²SCAN). Each charge's start came from a search of many sites, shapes and spins in r²SCAN and HSE06, on an earlier build. HSE06 relaxed those starts. To find two states that a downhill path joins, one charge's structure is then given the other charge and relaxed. Each method relaxed both states at those spins, and followed each along the line through the minima, with closed shells kept unpolarised. Lower electronic states were searched for at both minima's structures, and not at the other points. The points take a looser SCF tolerance than the default, which moved a test's energy by under 0.2 meV. Where the carrier leaves its orbital on the defect, the difference of the two curves is extended as a straight line. Levels have Kumagai and Oba's correction (Phys. Rev. B 89, 195205), and count from that method's own band edges. The ions beyond the cell are added, as a second vibration that a point charge displaces, to the relaxation energies, Huang–Rhys factors, light, barriers and cross-sections. Cross-sections follow Alkauskas, Yan and Van de Walle (Phys. Rev. B 90, 075202), on each method's anharmonic curves. All take HSE06's electron–phonon coupling with the bands within 26 meV of the edge, uncorrected for the cell's charge, and a point charge's Sommerfeld factor at HSE06's harmonic mean mass. That analysis is by our own code. There is no spin–orbit coupling, dispersion term, vibrational entropy or narrowing of the gap by vibrations.", "lab_check": {"result": "This kind missed most of the marks that were set before it was compared with measurements. Only its levels passed. The figures are HSE06's, mostly for Si, Ge and GaN, and no gate oxide or silicon nitride was checked.", "levels": "Passed in HSE06 and DD-r²SCAN, and missed in the other two. 55 of 57 were found, and missed by 0.13 eV on average (10% of the gap), and by up to 0.67. DD-r²SCAN's missed by 0.13, HISS's by 0.18 and r²SCAN's by 0.28. Differences within a host missed by 0.14 eV, which is 90% of their mean size, though those over 0.2 eV had the right sign in 93% of pairs. The only three in oxides (Ga₂O₃ and ZnO) were all about 0.4 eV too shallow (34 to 71% of their depth). HSE06's gaps of GaN and AlN are 8% too narrow, and the other hybrids' 5 to 16% too wide. Oxides' gaps may be further off.", "relaxation_energies": "Missed. 20 were too large by 0.17 eV on average (53% of the measured mean), as an offset and not a factor, and the other hybrids' were larger still. In GaN about 0.07 eV of that comes from how the measured ones are defined. Changes within a host were good to 28%, and those over 0.1 eV had the right sign in 96% of pairs. Ten phonon energies were 37% too low, largely as they leave out the ions beyond the cell.", "light": "Missed. All 16 energies were too low, by 0.45 eV on average (17%; DD-r²SCAN's missed by 12% and HISS's by 11%) and by up to 1.3 in ZnO, though changes over 0.2 eV within a host all had the right sign. Ten widths in GaN were within 11% on average, but their order was unreliable.", "cross_sections": "Missed badly. 30 of 44 got a value. The 16 that release under three times their relaxation energy were off by a median factor of 10, and by up to 10⁵. The other 14 were off by a median factor of about 6,000, and by up to 10¹⁰ or more, nearly all too low, as were all 7 at attractive centres.", "barriers": "Missed. The cross-sections' own had a value for only 11, which missed by 0.02 eV on average, or as much as their size. Of the 16 classical barriers on the curves, 8 were under 0.1 eV, and the rest were 0.12 to 2.3 eV. So a high barrier or a small cross-section here doesn't show that the real capture is slow."}, "known_error": "A random sample, of 69 levels of 25 defects, was repeated in HSE06 in a cell about twice as large, at one k-point. In gaps over 2 eV the levels moved by 0.3% of the gap on average, the relaxation energies by 1.5% of their mean and the barriers by 5% of theirs. In narrower gaps those were 1.3%, 7% and 27%, the last mostly in a few cases. Cross-sections typically moved under twofold, but at worst by over 10⁵ (in Ge). By the later, fuller set of those repeats, about one in nine distances between the minima, and one in seven Huang–Rhys factors, moved by 10% or more. Searching 26 crossings in all coordinates changed their barriers by about 20% of their mean, and lowered 5 by over 0.1 eV. In a small cell, VASP's HSE06 repeated 172 sums of the two relaxation energies to 0.3% of their mean in the wider gaps, and to 0.5% in the narrower. In one more it ended in another electronic state, and was 55% higher. A barrier that rests on an extended curve is rough. Searching 61 defects again, with three times the random moves, found a lower state at 7 of their 183 stable charges (4%).", "definitions": "Q is the mass-weighted distance along the straight line from the higher charge's minimum (x = 0) to the lower's (x = 1). A charge's relaxation energy is its energy at the other's structure above its own minimum. Its phonon energy is from the cell's curvature along Q about that minimum, and its Huang–Rhys factor counts the phonons in its relaxation. A barrier on the curves is the least classical energy at which the two states meet, with the carrier at its band's edge. Tunnelling or a crossing off the line can make a real activation energy far lower, and a repulsive centre's field adds to it. Marcus's is (released − λ)²/4λ, for the mean relaxation energy λ, where the two are within twofold. A capture is inverted if it releases more than the final charge's relaxation energy. Light's energies are vertical ones, between the level and that band's edge. They're given where they lie in the gap and both charges keep the carrier on the defect, and don't show that it glows. A width is at half height, for a Gaussian. It takes one vibration along the line for all those in the cell, and so is narrower than they would give wherever soft and stiff ones both take part. A cross-section is for direct capture by many phonons alone, into one final structure, and is the coefficient over √(3kT/m), with the density-of-states mass. It leaves out capture through excited or hydrogen-like states, other vibrations, Auger capture and light, so a real one can be far larger. The carrier is taken to be in its band, though many oxides trap holes by themselves. A host's atom between the sites, with an empty site beside it, has sometimes just swung aside by about 1 Å, with its bonds whole. A small v is a vacancy.", "notes_with_values_in_HSE06_unless_they_name_another_method": ["Some of these results are doubtful; see the notes after them."], "band_gap_eV": {"HSE06": 3.14, "DD-r²SCAN": 3.5, "HISS": 3.68, "r²SCAN": 2.61}, "level_above_valence_band_eV": {"HSE06": 2.08, "DD-r²SCAN": 2.18, "HISS": 2.44, "r²SCAN": 1.63}, "distance_between_the_minima_u½Å": {"HSE06": 1.38, "DD-r²SCAN": 1.42, "HISS": 1.44, "r²SCAN": 1.39}, "longest_move_of_an_atom_Å": {"HSE06": 0.16, "DD-r²SCAN": 0.16, "HISS": 0.16, "r²SCAN": 0.16}, "part_of_each_relaxation_energy_from_ions_beyond_the_cell_eV": 0.09, "states": [{"charge": 2, "net_spin_μB": 0, "structure_in_HSE06": "One N lies between the sites, with 1 C at 1.56 Å and 2 Si at 1.62 to 1.81 Å. One F lies 0.75 Å from a 4-fold site of C, with 2 Si at 1.79 to 1.80 Å and 1 N at 2.22 Å. Those two atoms are 2.22 Å apart.", "relaxation_energy_eV": {"HSE06": 0.69, "DD-r²SCAN": 0.73, "HISS": 0.78, "r²SCAN": 0.66}, "phonon_energy_meV": {"HSE06": 51, "DD-r²SCAN": 51, "HISS": 53, "r²SCAN": 50}, "Huang_Rhys_factor": {"HSE06": 12.0, "DD-r²SCAN": 13.0, "HISS": 14.0, "r²SCAN": 12.0}}, {"charge": 1, "net_spin_μB": 1, "structure_in_HSE06": "One N lies between the sites, with 1 C at 1.54 Å and 2 Si at 1.66 to 1.82 Å. One F lies 0.70 Å from a 4-fold site of C, with 2 Si at 1.80 Å and 1 N at 2.26 Å. Those two atoms are 2.26 Å apart.", "relaxation_energy_eV": {"HSE06": 0.53, "DD-r²SCAN": 0.6, "HISS": 0.63, "r²SCAN": 0.5}, "phonon_energy_meV": {"HSE06": 50, "DD-r²SCAN": 52, "HISS": 53, "r²SCAN": 49}, "Huang_Rhys_factor": {"HSE06": 9.6, "DD-r²SCAN": 11.0, "HISS": 11.0, "r²SCAN": 9.2}}], "electron_capture": {"reaction": "F_C–N_i(+2) + e⁻ → F_C–N_i(+1)", "centre": "attractive", "energy_released_eV": {"HSE06": 1.06, "DD-r²SCAN": 1.32, "HISS": 1.24, "r²SCAN": 0.98}, "barrier_rests_on_an_extended_curve_in": "HSE06, DD-r²SCAN, HISS and r²SCAN", "barrier_on_the_curves_eV": {"DD-r²SCAN": "0.2 to 0.3, by where the extension begins", "r²SCAN": "0.1 to 0.3, by where the extension begins"}, "Marcus's_barrier_eV": {"HSE06": 0.08, "DD-r²SCAN": 0.16, "HISS": 0.1, "r²SCAN": 0.07}, "emitted_light_eV": {"HSE06": 0.53, "DD-r²SCAN": 0.72, "HISS": 0.61, "r²SCAN": 0.48}, "its_width_at_0_K_eV": {"HSE06": 0.35, "DD-r²SCAN": 0.38, "HISS": 0.39}, "absorbed_light_that_frees_the_carrier_eV": {"HSE06": 1.74, "DD-r²SCAN": 2.05, "HISS": 2.03, "r²SCAN": 1.64}, "direct_multiphonon_cross_section_at_300_K_cm²": {"HSE06": 1.6e-14, "HISS": 1.1e-14}, "its_range_among_the_hybrids_in_decades": 0.2, "in_HSE06": {"coupling_eV_per_u½Å": 0.09, "coupling_taken_at": "F_C–N_i(+1)", "Sommerfeld_factor_at_300_K": 19.0, "coefficient_at_300_K_cm³_per_s": 3.2e-07, "cross_section_cm²": {"150 K": 2.4e-14, "450 K": 1.7e-14}, "its_activation_energy_near_300_K_eV": 0.0}}, "hole_capture": {"reaction": "F_C–N_i(+1) + h⁺ → F_C–N_i(+2)", "centre": "repulsive", "energy_released_eV": {"HSE06": 2.08, "DD-r²SCAN": 2.18, "HISS": 2.44, "r²SCAN": 1.63}, "Marcus's_barrier_eV": {"HSE06": 0.89, "DD-r²SCAN": 0.86, "HISS": 1.05, "r²SCAN": 0.47}, "emitted_light_eV": {"HSE06": 1.4, "DD-r²SCAN": 1.45, "HISS": 1.65, "r²SCAN": 0.96}, "its_width_at_0_K_eV": {"HSE06": 0.48, "DD-r²SCAN": 0.49, "HISS": 0.52, "r²SCAN": 0.47}, "absorbed_light_that_frees_the_carrier_eV": {"HSE06": 2.62, "DD-r²SCAN": 2.78, "HISS": 3.07, "r²SCAN": 2.13}, "doubts_on_the_cross_section": "In HSE06 the capture releases over three times its relaxation energy, where one vibration gives far too little, and other routes usually take over.", "direct_multiphonon_cross_section_at_300_K_cm²": {"HSE06": 4.3e-24, "DD-r²SCAN": 2.1e-24, "HISS": "under 1e-24", "r²SCAN": 1.4e-21}, "in_HSE06": {"coupling_eV_per_u½Å": 0.0087, "coupling_taken_at": "F_C–N_i(+2)", "Sommerfeld_factor_at_300_K": 0.0028, "coefficient_at_300_K_cm³_per_s": 4e-17, "cross_section_cm²": {"150 K": "under 1e-24", "450 K": 4e-23}, "its_activation_energy_near_300_K_eV": 0.13}}, "agreement_between_methods": {"the_level_lies": {"in the gap's upper half": "HSE06, DD-r²SCAN, HISS and r²SCAN"}, "the_lower_barrier_on_the_curves_is": {"the electron's": "HSE06 and HISS"}, "the_electron's_capture_is": {"inverted": "HSE06, DD-r²SCAN, HISS and r²SCAN"}, "the_hole's_capture_is": {"inverted": "HSE06, DD-r²SCAN, HISS and r²SCAN"}, "range_of_λ_among_the_hybrids_as_percent_of_its_mean": 15}, "atoms_in_HSE06": {"orbital_that_takes_the_carrier": "By Löwdin's projections at x = 0.5 and one k-point, which can make like atoms differ, it has 33% on Si1 (mostly p) and 7% on C1 (mostly p), and 12% on the half of the atoms that is furthest from the defect.", "bonds_and_near_distances_that_change_most_Å_from_+2_to_+1": ["Si1–C1 2.111 → 2.218", "Si7–C3 1.883 → 1.944", "Si7–C1 2.058 → 1.997", "Si6–C1 1.892 → 1.849", "Si5–C1 1.890 → 1.848", "Si8–C2 1.888 → 1.848"], "columns": "atom | place at x = 0, in Å from the defect's middle | move to x = 1, in Å | moments at x = 0 and 1, in μB | Bader charges likewise", "nearest_atoms": ["F1 | -0.01 -0.79 0.78 | 0.00 0.03 -0.04 | 0.00 0.00 | -0.96 -0.96", "N1 | 0.01 0.79 -0.78 | 0.00 0.02 -0.11 | 0.00 0.02 | -1.84 -1.87", "C1 | 0.01 1.70 -2.04 | 0.00 0.13 0.01 | 0.00 0.07 | -1.88 -1.88", "Si1 | 0.00 -0.40 -1.88 | 0.00 0.02 -0.16 | 0.00 0.26 | 2.90 2.47", "Si2 | -1.71 -1.28 1.05 | 0.01 0.00 -0.01 | 0.00 0.00 | 2.94 2.94", "Si3 | 1.71 -1.27 1.05 | -0.01 0.00 -0.01 | 0.00 0.00 | 2.93 2.93", "Si4 | 0.01 1.78 0.74 | 0.00 -0.03 -0.06 | 0.00 0.00 | 2.90 2.88", "Si5 | -1.61 2.56 -1.58 | 0.00 0.03 0.00 | 0.00 0.02 | 2.88 2.89", "Si6 | 1.62 2.57 -1.58 | 0.00 0.04 0.00 | 0.00 0.02 | 2.88 2.89", "C2 | 1.57 -1.16 -2.28 | 0.03 -0.04 0.02 | 0.00 0.05 | -2.88 -2.92", "Si7 | 0.00 1.52 -4.09 | 0.00 -0.05 0.09 | 0.00 0.10 | 2.80 2.74", "Si8 | 1.54 -2.92 -1.60 | 0.01 0.00 0.01 | 0.00 0.02 | 2.87 2.88", "C3 | 0.00 3.32 -4.67 | 0.00 -0.01 0.01 | 0.00 0.02 | -2.81 -2.81"]}, "curves_in_HSE06": {"columns": "x | Q in u½Å | the cell's energy in eV above its own minimum, of F_C–N_i(+2) | of F_C–N_i(+1). Brackets mark a point that the curve leaves out, as one charge's electrons are changing their state there or before it, and a dash one that wasn't obtained.", "points": ["-2.13 | -2.94 | 2.594 | –", "-1.55 | -2.15 | 1.396 | –", "-1.01 | -1.40 | 0.597 | –", "-0.48 | -0.67 | 0.139 | (0.630)", "0.00 | 0.00 | 0.000 | 0.442", "0.25 | 0.35 | 0.037 | 0.269", "0.50 | 0.69 | 0.149 | 0.128", "0.75 | 1.04 | 0.336 | 0.034", "1.00 | 1.38 | 0.599 | 0.000", "1.52 | 2.10 | 1.374 | 0.163", "1.98 | 2.73 | 2.328 | 0.617", "2.45 | 3.38 | 3.547 | 1.409", "2.94 | 4.06 | 5.069 | 2.604"]}, "host_crystal": {"primitive_cell_Å": ["3.0779 0.0000 0.0000", "-1.5390 2.6655 0.0000", "0.0000 0.0000 10.0772"], "supercell_matrix": [[0, 4, 0], [2, -1, -1], [-5, -2, 0]], "nearest_image_Å": 12.3, "means_over_directions_in_r²SCAN": {"optical_permittivity": 6.64, "static_permittivity": 10.0, "mean_longitudinal_optical_phonon_meV": 121}, "masses_of_one_band_and_valley_in_HSE06": {"electron": {"density_of_states": 0.35, "harmonic_mean": 0.34}, "hole": {"density_of_states": 1.6, "harmonic_mean": 0.68}}}, "notes_on_the_results": {"notes_with_values_in_HSE06_unless_they_name_another_method": ["The search for starts, in HSE06 or r²SCAN, met a state well under its own lowest F_C–N_i(+2), at this charge or another, in which the host had rearranged further or another defect had formed. That state wasn't taken as a start.", "This F_C–N_i(+1) lies 1.93 eV above the lowest that was found at that charge, and so is metastable. The level between the two charges' lowest states is at 0.15 eV from the valence band's edge.", "The search for starts, in HSE06 or r²SCAN, met a state well under its own lowest F_C–N_i(+1), at this charge or another, in which the host had rearranged further or another defect had formed. That state wasn't taken as a start.", "In r²SCAN the range of the electron's barrier includes an extension from a point at which two orbitals seem to mix, which tends to be too high.", "In r²SCAN the carrier changes its orbital on the defect between the minima. The curves keep to one orbital, so barriers beyond that change are less sure."]}, "run_times": ["HSE06 relaxation and search for lower electronic states in our DFT code, 4 runs (161 atoms): 28 to 39 s each on one H100.", "HSE06 in our DFT code: both charges' relaxations, the points of both curves, and the searches for lower electronic states (161 atoms): 206 s on one H100.", "HSE06 relaxation of the perfect supercell, and band edges in the primitive cell, in our DFT code (160 atoms): 17 s on one H200.", "HSE06 electron–phonon couplings with the band edges in our DFT code (161 atoms): 167 s on one H100.", "DD-r²SCAN in our DFT code: both charges' relaxations, the points of both curves, and the searches for lower electronic states (161 atoms): 277 s on one H100.", "DD-r²SCAN relaxation of the perfect supercell, and band edges in the primitive cell, in our DFT code (160 atoms): 17 s on one H200.", "HISS in our DFT code: both charges' relaxations, the points of both curves, and the searches for lower electronic states (161 atoms): 275 s on one H100.", "HISS relaxation of the perfect supercell, and band edges in the primitive cell, in our DFT code (160 atoms): 24 s on one H200.", "r²SCAN in our DFT code: both charges' relaxations, the points of both curves, and the searches for lower electronic states (161 atoms): 1,453 s on 32 vCPUs (AMD EPYC 9755).", "r²SCAN relaxation of the perfect supercell, and band edges in the primitive cell, in our DFT code (160 atoms): 28 s on 32 vCPUs (AMD EPYC)."]}